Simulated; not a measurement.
{"formula": "NiRh3Ir12", "space_group": "P4/mmm", "property": "magnetocrystalline anisotropy and orbital moments", "method": {"name": "r²SCAN with spin–orbit coupling, in the projected form, by second variation, summed by tetrahedra", "program": "dft", "known_error": "On 20 ferromagnetic metals in our tests, given their measured structures and orders, it had the measured easy direction for 16 and the anisotropy constant within a factor of two for 10, but another order can reverse its sign. r²SCAN has no unique form for spins that can tilt. On 60 random magnets with small cells, in the DFT code but with smearing, older PAW data and coarser k-meshes, the spin–orbit part in its multicollinear form, which we trust less, differed from the projected form's by a median of 21%, and had the other sign for 6. In the projected form, second variation came within 10% of self-consistent runs for 56 of the 58 of those that had both."}, "notes": ["The anisotropy is for 0 K, and includes the dipolar energy. We haven't tested the orbital moments against measurements.", "An element's sites are numbered as they come in the structure.", "The remaining notes are on the crystal's structure and ground state.", "r²SCAN can give a metal moments that are too large, or that the real one lacks, and can choose the wrong order."], "caution": "Some of these results are doubtful; see the notes after them.", "structure": {"cell": {"a": 3.824, "c": 15.249}, "sites": [["Ni", "1a", 0, 0, 0], ["Rh", "1b", 0, 0, 0.5], ["Rh", "2g", 0, 0, 0.248], ["Ir", "1c", 0.5, 0.5, 0], ["Ir", "1d", 0.5, 0.5, 0.5], ["Ir", "2h", 0.5, 0.5, 0.2487], ["Ir", "4i", 0, 0.5, 0.1228], ["Ir", "4i", 0, 0.5, 0.3739]], "relaxed_in": "r²SCAN", "starting_structure": "a calculated one from the Alexandria database"}, "values": {"anisotropy_constant_MJ_per_m3": -0.0024, "anisotropy_energy_meV_per_magnetic_atom": -0.0033, "easy_plane_at_right_angles_to": "c", "direction_is_clear_of_the_k_point_error": false, "spin_magnetisation_T": 0.11, "orbital_moments_μB": {"spins along c": {"Ni": 0.017, "Rh1": 0.0, "Rh2": -0.003, "Ir1": 0.075, "Ir2": 0.004, "Ir3": 0.004, "Ir4": 0.033, "Ir5": 0.005}, "spins along [110]": {"Ni": 0.009, "Rh1": 0.005, "Rh2": 0.001, "Ir1": 0.057, "Ir2": 0.006, "Ir3": 0.011, "Ir4": 0.037, "Ir5": 0.007}}}, "ground_state": {"method": "r²SCAN", "program": "dft", "energy_above_hull_meV_per_atom": 33, "magnetic_order": "ferromagnetic", "kind_of_order_is_decided_in_this_method": false}, "notes_on_the_results": {"notes": ["Spin–orbit coupling is added to the collinear state by second variation. In r²SCAN the spin moments within atomic spheres are Ni 0.89, Ir1 0.41, Ir3 0.08, Ir4 0.22, Ir5 −0.03 μB. The magnetic atoms are taken to be those of Ni.", "The spins come out lying in the plane at right angles to c. Along c they cost 0.003 meV per magnetic atom more, so K = −0.002 MJ/m³, to within about 0.077 from the k-points and how they are summed. K is too near its error, so which direction is easier isn't settled.", "In meV per magnetic atom, the energy along [110] less that along c is made of +0.109 from spin–orbit coupling in second variation with smearing, −0.098 from removing the smearing and −0.014 from the dipolar fields between the atoms (without a sample's shape). Half the change in each element's spin–orbit energy is Ni −0.157, Rh +0.097, Ir +0.776. That splits what two elements cause together equally between them, and would add up to the first part if second order were exact. Here the shares add up to +0.716, which is far from it, so they are at best a rough guide to which element causes the anisotropy.", "Orbital moments are means over a site's atoms, projected on orthogonalised (Löwdin) atomic orbitals, in second variation, and positive where parallel to the atom's spin.", "The anisotropy field 2|K|/M would be 0.055 T, but no field, magnetic hardness or energy product is given as a value, since K's sign isn't settled.", "The elements' parts add up to far more than the first part, as second order isn't enough, so second variation may be far off a self-consistent result.", "The dipolar part is summed over the spin density of the run without spin–orbit coupling. It leaves out each atom's field on itself, taking an atom to be all the points that lie nearest to it.", "In its projected form, r²SCAN sees the spin density only along the direction that is being tested, so a tilt of the spins away from that direction has no exchange field.", "By the DFT code's own check, second variation's spin–orbit part may be off even in sign, through terms of higher order in the coupling or too coarse a k-mesh.", "The finest k-mesh has 5,400 points. The directions' energies are summed on it by tetrahedra, which have no smearing but converge more slowly with the k-mesh. The density, the spin and orbital moments and the elements' shares have a Gaussian smearing of 0.1 eV. The PAW data and the cutoff, of 627 eV, are the defaults of the DFT code.", "The remaining notes are on the crystal's structure and ground state.", "The magnetic order is undecided, since the lowest states are too close to rank with confidence."]}, "run_times": {"this_property": ["r²SCAN single point (16 atoms, 200 k-points, spin-polarised): 40 s on 8 vCPUs (Intel Xeon).", "NumPy and SciPy, dipolar sum over the spin density: 8 s on 8 vCPUs (Intel Xeon).", "r²SCAN single point with force-theorem magnetic anisotropy, continued from the converged state, 2 runs (16 atoms, 200 k-points, spin-polarised): 5.7 min (1,600-point k-mesh for the non-self-consistent bands) and 13 min (5,400-point k-mesh for the non-self-consistent bands) on 8 vCPUs (Intel Xeon).", "Together these used 2.6 vCPU-hours."]}}